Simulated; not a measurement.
{"step": "Ge• + H₂O → Ge–OH + H", "site": "a dangling bond on Ge, backed by three O", "place": "5.1 Å into the amorphous GeO₂ from interface 1, Ge(001) under nitrided GeO₂", "stack": "nitrided GeO₂ on Ge(001)", "series": ["a molecule that passivates one dangling bond and frees an H atom (at H110, a dangling bond on Ge, backed by three O) in a stack of nitrided GeO₂ on Ge(001), by the molecule"], "model": "The clean cell has 193 atoms and is 11.4 × 11.4 Å in the plane. It repeats 17 Å of Ge and 11 Å of amorphous GeO₂, with no vacuum. In the plane the Ge has r²SCAN's lattice constant (a = 5.677 Å). The film is one small, fully bonded network of about 3.6 g/cm³, which stands in for the glass. It has five N atoms near interface 1 and three near interface 2, but its band edges and permittivity are taken as the pure oxide's. The channel's atoms with one, two and three bonds to O or N number 1, 7 and 0 at interface 1, and 4, 3 and 1 at interface 2. The cell is one of 48 networks that were annealed by switching bonds under a model of springs, with four H atoms on chosen sorts of site. The learned potential PET-MAD relaxed the lowest, and r²SCAN chose among eight for a low energy, a clean gap, a small field in the channel and a usual density. The cell was aged until 47 anneals and pushes with PET-MAD proposed nothing that r²SCAN put 0.01 eV lower. r²SCAN then relaxed its atoms and its period. A real interface has many local structures, and this is only one.", "method": "Plane-wave PAW DFT in our DFT code, with waves that fade out about a cutoff of 510 eV and end at 561, the one k-point (¼, ¼, ¼) and 0.01 eV of Gaussian smearing. A model of springs sketched routes for this step, with its possible partners and the sides from which they meet. A learned potential followed those, and proposed 4 routes. The meta-GGA r²SCAN took a single point at each one's top, and relaxed the ends of each, with all atoms free in a fixed lattice. It ran a climbing-image nudged elastic band of five inner images on 4 of them, and the one with about the lowest top is given, with a preference for the named bonds and for low ends. The screened hybrid HSE06 then relaxed that route's ends and band again. The values in the double range-separated hybrid HISS and the long-range corrected hybrid LC-ωPBE are single points on HSE06's structures. The values in r²SCAN+rVV10 and the GGA RPBE are single points on r²SCAN's structures. The periodic images of each stage's fitted dipole are removed by this study's own model of layered dielectrics. Every functional's start, top and end were solved with a search for lower electronic states. This is one step at one site of one model, and another mechanism can be lower. The energies have no vibrations, tunnelling or temperature.", "known_errors": "Against 10 measured activation energies of H₂'s reaction with dangling bonds and of the H's loss, with zero-point terms, HSE06 was 0.35 eV off on average (16% of their size). That missed our marks, but beat predicting no change between like cases. The others' mean misses were: HISS 0.36 eV (17%), r²SCAN 0.39 eV (18%). At the Si and Ge of a channel, its barriers counted from H₂ in the gas were on average 0.33 eV too low (21%), and its energies to free an H atom 0.48 eV too high (18%). Some of the measured barriers count from H₂ dissolved in the oxide, which could move that first error by 0.1 eV (6%) either way. Those are all in Si, SiGe, SiC or SiO₂, and no other material's, passivant's or step's energy was checked. In 162 cases drawn at random, a wider search from another seed found a top over 0.1 eV lower in r²SCAN for 11, by up to 1.05 eV (65% of its barrier). In 124 cases, VASP's r²SCAN barrier on the same structures differed by 0.01 eV on average (0.9%). A site alone was relaxed once from the clean stack's structure, with no search for lower forms. ", "notes": ["In HSE06 and r²SCAN the H that is given off ends bonded to Ge15, and not as a free atom.", "In HSE06 the program warned that an end may lie above its minimum, which would make the barrier from it too low.", "In HSE06 the path passes a well of at least 0.32 eV, so it is more than one step, and only one of its tops was climbed.", "In HSE06 the path dips at least 0.27 eV under its end on that side of the top, so the barrier from that dip is higher."], "conventions": "The reaction energy is the end's less the start's. Each is this route's own local minimum, with the reactants or the products side by side, and their lowest form can lie well under it. Atoms keep their numbers in the clean stack, but for added ones and the site's own H, which follow those, and z runs across the layers. Each near atom is given in one periodic image, so a bond may cross the cell's edge. An IAO charge is an atom's charge in our DFT code's intrinsic atomic orbitals.", "bonds_in_HSE06": {"broken": ["Ge15–Ge20", "O194–H196"], "formed": ["Ge15–H196", "Ge109–O194"]}, "barrier_eV": {"HSE06": 1.69, "HISS": 1.76, "LC-ωPBE": 1.68, "r²SCAN": 1.61, "r²SCAN+rVV10": 1.6, "RPBE": 1.74}, "reverse_barrier_eV": {"HSE06": 1.55, "HISS": 1.74, "LC-ωPBE": 1.72, "r²SCAN": 1.5, "r²SCAN+rVV10": 1.49, "RPBE": 1.4}, "reaction_energy_eV": {"HSE06": 0.14, "HISS": 0.02, "LC-ωPBE": -0.04, "r²SCAN": 0.11, "r²SCAN+rVV10": 0.11, "RPBE": 0.34}, "eV over the neutral dangling bond alone and H₂O in the gas": {"start": {"HSE06": -0.13, "HISS": -0.15, "LC-ωPBE": -0.11, "r²SCAN": -0.38, "r²SCAN+rVV10": -0.6, "RPBE": 0.22}, "top": {"HSE06": 1.56, "HISS": 1.61, "LC-ωPBE": 1.57, "r²SCAN": 1.23, "r²SCAN+rVV10": 1.01, "RPBE": 1.95}, "end": {"HSE06": 0.01, "HISS": -0.14, "LC-ωPBE": -0.15, "r²SCAN": -0.27, "r²SCAN+rVV10": -0.48, "RPBE": 0.56}}, "agreement_of_the_functionals": {"spread_of_the_barrier": "0.16 eV, or 9% of HSE06's barrier", "all_give_the_reaction_energy_one_sign": false}, "paths": {"HSE06": {"distance_along_it_angstrom": [0.0, 2.3, 4.48, 6.74, 8.11, 9.25, 11.12], "uncorrected_energy_eV": [0.0, 1.69, 1.24, 0.51, -0.13, 0.19, 0.14], "lengths_angstrom": {"Ge15–Ge20": [2.51, 2.51, 2.51, 2.49, 2.5, 2.47, 3.61], "Ge15–H196": [6.48, 6.43, 4.58, 2.64, 3.08, 2.73, 1.56], "Ge109–O194": [2.57, 1.94, 1.74, 1.74, 1.74, 1.74, 1.74], "O194–H196": [0.97, 1.38, 3.26, 4.91, 4.79, 5.28, 6.07]}}, "r²SCAN": {"distance_along_it_angstrom": [0.0, 1.34, 2.74, 4.69, 6.0, 7.87, 9.6], "uncorrected_energy_eV": [0.0, 0.1, 1.61, 1.25, 1.11, 0.41, 0.11], "lengths_angstrom": {"Ge15–Ge20": [2.52, 2.52, 2.52, 2.51, 2.52, 2.48, 3.6], "Ge15–H196": [6.47, 6.5, 6.41, 4.78, 3.55, 2.29, 1.55], "Ge109–O194": [2.56, 2.42, 1.95, 1.75, 1.75, 1.75, 1.75], "O194–H196": [0.97, 0.97, 1.4, 3.04, 4.18, 5.51, 6.04]}}}, "hydrogen's_vibrations_in_r²SCAN": {"moving_atoms_with_all_others_held": ["H196"], "harmonic_modes_per_cm": {"start": [601, 1174, 3481], "top": ["958i", 775, 1202], "end": [546, 615, 1964]}, "zero_point_energy_to_add_eV": {"barrier": {"H": -0.203, "D": -0.144}, "reverse_barrier": {"H": -0.071, "D": -0.05}, "reaction_energy": {"H": -0.132, "D": -0.093}}}, "rates": {"about": "Estimates as (kT/h) exp(−barrier/kT), with any zero-point term above, and with no entropy or tunnelling. They are for atoms that already lie as at that end, so the supply of a reactant isn't in them. A barrier under 0.15 eV has none, nor has a path with no top between its ends, or an end that is held or that lies over a dip. The isotope ratio is from the harmonic partition functions of the modes above. An error of 0.1 eV is a factor of 18 at 125 °C, and of 6 at 400 °C.", "forward at 125 °C": {"log10_per_second": {"HSE06": -5.9, "HISS": -6.8, "LC-ωPBE": -5.8, "r²SCAN": -4.9, "r²SCAN+rVV10": -4.8, "RPBE": -6.5}, "spread_in_decades": 2.0, "rate_over_that_with_D_for_every_moving_H": 5.9}, "forward at 400 °C": {"log10_per_second": {"HSE06": 2.0, "HISS": 1.5, "LC-ωPBE": 2.1, "r²SCAN": 2.6, "r²SCAN+rVV10": 2.7, "RPBE": 1.6}, "spread_in_decades": 1.2, "rate_over_that_with_D_for_every_moving_H": 2.9}, "reverse at 125 °C": {"log10_per_second": {"r²SCAN": -5.2, "r²SCAN+rVV10": -5.0, "RPBE": -3.9}, "spread_in_decades": 1.3, "rate_over_that_with_D_for_every_moving_H": 2.1}, "reverse at 400 °C": {"log10_per_second": {"r²SCAN": 2.4, "r²SCAN+rVV10": 2.5, "RPBE": 3.2}, "spread_in_decades": 0.8, "rate_over_that_with_D_for_every_moving_H": 1.7}}, "electrons_in_HSE06": {"gap of Ge, eV": 0.67, "start": {"iao_charges": {"O194": -0.73, "H195": 0.4, "H196": 0.39, "Ge109": 1.23}, "hirshfeld_spins": {"Ge109": 0.49, "O158": 0.14, "O155": 0.11, "O194": 0.1}, "localised orbitals over the valence edge of Ge": [{"eV": -0.49, "spin": "up", "filling": 1.0, "largest_shares": {"Ge109": 0.42, "O158": 0.14, "O194": 0.11, "O155": 0.11}}]}, "top": {"iao_charges": {"O194": -0.68, "H195": 0.41, "H196": 0.12, "Ge109": 1.46}, "hirshfeld_spins": {"O194": 0.32, "H196": 0.23, "Ge109": 0.17, "O158": 0.08}, "localised orbitals over the valence edge of Ge": [{"eV": -0.42, "spin": "up", "filling": 1.0, "largest_shares": {"H196": 0.36, "O194": 0.25, "O158": 0.09, "Ge109": 0.08}}]}, "end": {"iao_charges": {"O194": -0.79, "H195": 0.4, "H196": -0.04, "Ge109": 1.65}, "hirshfeld_spins": {"Ge20": 0.45}, "localised orbitals over the valence edge of Ge": [{"eV": 0.28, "spin": "down", "filling": 0.0, "largest_shares": {"Ge20": 0.35}}]}}, "ends_in_HSE06": {"start": [{"atom": "O194", "bonds_angstrom": {"H195": 0.963, "H196": 0.97}, "bond_angles_degrees": [107.4]}, {"atom": "H195", "bonds_angstrom": {"O194": 0.963}}, {"atom": "H196", "bonds_angstrom": {"O194": 0.97}}, {"atom": "Ge109", "bonds_angstrom": {"O143": 1.759, "O155": 1.803, "O158": 1.806}, "bond_angles_degrees": [100.8, 106.1, 107.9]}], "end": [{"atom": "O194", "bonds_angstrom": {"H195": 0.965, "Ge109": 1.743}, "bond_angles_degrees": [110.3]}, {"atom": "H195", "bonds_angstrom": {"O194": 0.965}}, {"atom": "H196", "bonds_angstrom": {"Ge15": 1.556}}, {"atom": "Ge109", "bonds_angstrom": {"O143": 1.731, "O194": 1.743, "O155": 1.744, "O158": 1.747}, "bond_angles_degrees": [102.5, 107.7, 108.0, 108.6, 112.4, 117.6]}]}, "near_atoms_in_HSE06_angstrom": {"start": {"H196": [-0.67, 1.27, 0.39], "O194": [-1.08, 1.11, -0.47], "Ge109": [1.09, 0.13, -1.42], "H195": [-1.83, 0.52, -0.32], "O144": [0.7, 1.6, 1.64], "O164": [-0.46, -2.37, -0.83], "O155": [2.09, 1.5, -0.8], "O158": [2.12, -1.36, -1.39], "O151": [-1.33, -1.53, 1.87], "Ge136": [2.34, 1.62, 0.92], "Ge130": [-1.71, -2.39, 0.39], "Ge121": [1.26, -2.74, -0.79], "O143": [0.94, 0.39, -3.15], "O190": [-3.12, -1.6, -0.32], "Ge119": [0.1, 2.56, 2.99], "O142": [-2.14, 0.01, -3.58], "O192": [-0.9, 2.57, -3.11], "O182": [-3.51, 0.12, 2.24], "O169": [-3.37, 2.56, 0.73], "O156": [-3.44, 1.78, -1.93], "Ge127": [-2.37, 1.68, -3.28], "O176": [-1.25, 3.48, 2.36], "Ge117": [-3.49, 3.18, -0.88], "Ge116": [2.12, 0.89, -4.31], "Ge4": [-1.32, 0.28, 5.0], "H99": [4.21, 0.54, 3.81], "Ge7": [1.12, -3.21, 5.01], "Ge15": [0.05, -1.31, 6.29], "Ge14": [2.96, 1.66, 6.54], "Ge23": [1.47, 0.11, 7.77], "Ge20": [-1.4, -2.61, 7.88]}, "top, those over 0.1 Å from the start": {"H196": [0.0, 0.0, 0.0], "O194": [-0.77, 0.51, -1.03], "H195": [-1.25, -0.26, -1.37], "O158": [1.98, -1.32, -1.44]}, "end, those over 0.1 Å from the start": {"H196": [1.68, -0.24, 4.67], "O194": [-0.64, 0.32, -0.91], "Ge109": [1.0, 0.26, -1.49], "H195": [-1.19, -0.29, -1.4], "O144": [0.67, 1.54, 1.77], "O164": [-0.55, -2.53, -0.81], "O155": [1.91, 1.54, -0.73], "O158": [1.88, -1.23, -1.26], "Ge136": [2.25, 1.59, 0.99], "Ge119": [0.01, 2.67, 2.95], "O182": [-3.59, 0.06, 2.27], "O176": [-1.23, 3.69, 2.23], "Ge4": [-1.3, 0.35, 4.93], "Ge15": [0.66, -0.89, 5.65], "Ge20": [-1.45, -2.67, 7.98]}}, "other_routes_in_r²SCAN": ["Its top lies 0.11 eV under the given one's, and in it Ge109–O194 doesn't change as named.", "Its top lies 0.06 eV over the given one's.", "Its top lies 0.15 eV over the given one's."], "run_times": ["r²SCAN relaxation in our DFT code (193 atoms): 110 s on 16 vCPUs (AMD EPYC).", "r²SCAN single point with a search for lower states in our DFT code, 5 runs (192 to 195 atoms): 179 to 528 s each on 16 vCPUs (AMD EPYC, Intel Xeon 6975P-C).", "sketches of the reaction's routes from a model of springs: 3 s on 2 vCPUs (AMD EPYC).", "searches for saddles and their ends with a learned potential, and not DFT (195 atoms): 105 s on one shared H100.", "r²SCAN single point in our DFT code, 4 runs (195 atoms): 209 to 345 s each on 16 vCPUs (Intel Xeon).", "r²SCAN relaxation of a reaction's end in our DFT code, 9 runs (192 to 195 atoms): 210 to 1,970 s each on 16 vCPUs (AMD EPYC, Intel Xeon, Intel Xeon Platinum 8488C).", "r²SCAN elastic band in our DFT code, 4 runs (195 atoms): 3,637 to 7,849 s each on 32 vCPUs (Intel Xeon).", "HSE06 relaxation in our DFT code (193 atoms): 240 s on 32 vCPUs (AMD EPYC).", "HSE06 single point with a search for lower states in our DFT code, 5 runs (192 to 195 atoms): 44 to 83 s each on one H100.", "HSE06 relaxation of a reaction's end in our DFT code, 2 runs (195 atoms): 29 to 33 s each on one H100.", "HSE06 elastic band in our DFT code (195 atoms): 495 s on one H100.", "HSE06 relaxation of a reaction's end in our DFT code (192 atoms): 631 s on 32 vCPUs (Intel Xeon).", "HISS single point with a search for lower states in our DFT code, 5 runs (192 to 195 atoms): 59 to 106 s each on one H100.", "RPBE single point with a search for lower states in our DFT code, 5 runs (192 to 195 atoms): 200 to 562 s each on 16 vCPUs (AMD EPYC, Intel Xeon).", "r²SCAN+rVV10 single point with a search for lower states in our DFT code, 5 runs (192 to 195 atoms): 241 to 713 s each on 16 vCPUs (AMD EPYC, Intel Xeon).", "LC-ωPBE single point with a search for lower states in our DFT code, 4 runs (192 to 195 atoms): 94 to 167 s each on one H100.", "LC-ωPBE single point with a search for lower states in our DFT code (193 atoms): 3,825 s on 32 vCPUs (Intel Xeon).", "r²SCAN displacements of hydrogen in our DFT code, 3 runs (195 atoms): 444 to 647 s each on 16 vCPUs (AMD EPYC)."]}